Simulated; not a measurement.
{"formula": "Bi2Sn3Se6", "space_group": "R-3m", "property": "electric field gradients and quadrupole couplings", "method": {"name": "r²SCAN+rVV10", "program": "dft", "known_error": "In our tests on 74 crystals, 83 quadrupole couplings of various elements lay typically 10% from the measured ones, and within 25% four times in five, though small ones can be far off."}, "notes": ["The gradients are for atoms at rest. Vzz is the tensor's principal value of largest size. A coupling is the size of eQVzz/h, for the isotope's tabulated quadrupole moment Q (Stone, IAEA, INDC(NDS)-0833, 2021, and for Bi arXiv:2503.19488). A site's number counts its element's sites in the structure's order. The gradients are calculated with harder PAW data than usual, which can change the gradients at elements other than Bi by about a tenth.", "Spin–orbit coupling is left out, which can move the gradients at and beside Bi and Sn. In our tests it moved some heavy elements' by next to nothing, and Bi's in Bi₂Se₃ by over half.", "The remaining notes are on the crystal's structure and ground state.", "Without spin–orbit coupling, the gap in r²SCAN+rVV10 of a compound of Pb, Bi or Po can be far wider than the real one, as it is in PbTe and Bi₂Te₃.", "With spin–orbit coupling a gap in r²SCAN+rVV10 is usually too narrow, so it needn't be nearer the real one than the gap without."], "structure": {"cell": {"a": 4.19, "c": 60.455}, "sites": [["Bi", "6c", 0, 0, 0.4522], ["Sn", "3a", 0, 0, 0], ["Sn", "6c", 0, 0, 0.2751], ["Se", "6c", 0, 0, 0.0867], ["Se", "6c", 0, 0, 0.1894], ["Se", "6c", 0, 0, 0.3623]], "relaxed_in": "r²SCAN+rVV10", "starting_structure": "a calculated one, made by putting other elements into a structure from the Materials Project or the Crystallography Open Database and relaxing it with the learned potential PET-OMat"}, "values": {"sites": {"Bi": {"Vzz_1e21_V_per_m2": -1.39, "asymmetry": 0.0, "Vzz_axis": "along c", "isotope": "209Bi", "quadrupole_coupling_size_MHz": 14.2, "highest_NQR_line_MHz": 2.37}, "Sn1": {"Vzz_1e21_V_per_m2": -0.079, "asymmetry": 0.0}, "Sn2": {"Vzz_1e21_V_per_m2": -0.108, "asymmetry": 0.0}, "Se1": {"Vzz_1e21_V_per_m2": 4.08, "asymmetry": 0.0}, "Se2": {"Vzz_1e21_V_per_m2": -5.53, "asymmetry": 0.0}, "Se3": {"Vzz_1e21_V_per_m2": 1.95, "asymmetry": 0.0}}}, "ground_state": {"method": "r²SCAN+rVV10", "program": "dft", "energy_above_hull_meV_per_atom": 22, "magnetic_order": "none"}, "notes_on_the_results": {"notes": ["By Löwdin's projections, Bi's p orbital along the axis of Vzz holds 0.79 electrons, and the two across it 0.79 each on average. These counts move charge from anions to cations, so they compare only between sites with like neighbours, and to about 0.03 electron. In our tests an imbalance of under 0.2 electron followed the gradient poorly."]}, "run_times": {"this_property": ["r²SCAN+rVV10 single point with electric field gradients (11 atoms, 169 k-points, 800 eV cutoff): 67 s on 4 vCPUs (AMD EPYC).", "r²SCAN+rVV10 single point (11 atoms, 169 k-points): 26 s on 4 vCPUs (AMD EPYC).", "Together these used 6.2 vCPU-minutes."]}}